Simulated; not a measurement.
{"formula": "CaAg2F6", "space_group": "P-1", "property": "phonon spectrum", "method": {"name": "harmonic phonons by finite displacements in r²SCAN+rVV10", "program": "The DFT code for the forces and phonopy 4.13 for the interpolation, with our own scripts for the force constants and sums", "known_error": "In our tests of r²SCAN on magnetic insulators, mostly with a U, the highest optical frequency at Γ, without any longitudinal shift, was typically 1% from the measured one and at worst 35% (17 crystals), and the entropy, which lacks the spins' part, up to 22% too low (4)."}, "notes": ["The force constants are from frozen waves at 8 distinct wavevectors, on a superlattice that is at least 7 Å across.", "The LO–TO splitting is from Born charges and ε∞ found by perturbation theory with PBEsol+U, on the crystal as relaxed in PBEsol+U, with a U of 5 eV on Ag, so the longitudinal modes and the highest frequency are less sure than the rest.", "The optical frequencies at Γ are without the shift of the longitudinal modes.", "On a superlattice under 10 Å across the displacements may be off by 5% or more, since it has few of the long waves on which they rest.", "The sums over the modes are given whether or not the crystal survives to each temperature, and leave out anharmonicity, thermal expansion and the spins' part.", "An instability between the calculated wavevectors could be missed, as could a weak one to a uniform strain.", "The Debye temperature is that of a Debye spectrum with the same mean frequency, and can lie far from the usual one, which rests on the sound waves.", "The dispersion's lines are in the reciprocal axes of the conventional cell, and run from Γ up to the wave that doubles the primitive cell. A point with * is interpolated, which is least sure for the lowest branches, and can make a real mode imaginary. At ζ = 0 the longitudinal modes have their shift for that direction. On a superlattice under 10 Å across, a low mode with * can be off by half or more, as one was in our test of HfVGe.", "Wavevectors q are in the reciprocal axes of the conventional cell.", "The remaining notes are on the crystal's structure and ground state.", "Without a U, the gap in r²SCAN+rVV10 of a compound with moments on an open d shell can be several times too narrow.", "r²SCAN+rVV10 can choose the wrong magnetic order, or give one to a crystal that really has none."], "caution": "The crystal's structure or ground state is in some doubt; see the notes after the results.", "values": {"has_imaginary_modes": false, "highest_frequency_cm-1": 468, "optical_frequencies_at_gamma_cm-1": [80, 102, 120, 128, 152, 163, 171, 191, 195, 205, 233, 250, 273, 275, 290, 295, 297, 320, 340, 358, 365, 385, 405, 413], "highest_longitudinal_frequency_at_gamma_cm-1": 468, "frequencies_at_zone_boundary_cm-1": {"q = (0, 0, 1/2)": [58, 61, 74, 77, 96, 109, 120, 136, 163, 167, 183, 185, 192, 231, 242, 265, 280, 293, 300, 301, 317, 361, 377, 400, 410, 419, 422], "q = (0, 1/2, 0)": [64, 64, 71, 78, 94, 110, 131, 157, 187, 202, 204, 219, 222, 233, 238, 273, 274, 286, 296, 315, 333, 345, 354, 372, 379, 428, 428], "q = (1/2, 1/2, 1/2)": [65, 81, 94, 103, 119, 126, 140, 164, 169, 191, 207, 227, 229, 248, 255, 256, 265, 270, 273, 322, 333, 342, 362, 363, 373, 421, 429], "q = (1/2, 0, 1/2)": [68, 76, 87, 107, 108, 110, 137, 150, 156, 172, 181, 191, 216, 217, 222, 278, 279, 285, 303, 315, 327, 356, 363, 375, 394, 413, 445], "q = (0, 1/2, 1/2)": [68, 69, 81, 88, 89, 112, 140, 144, 185, 193, 211, 214, 217, 230, 242, 249, 254, 265, 299, 300, 305, 356, 372, 386, 407, 416, 442], "q = (1/2, 1/2, 0)": [69, 74, 81, 100, 108, 142, 164, 164, 180, 185, 219, 220, 237, 240, 244, 247, 268, 272, 284, 312, 314, 332, 335, 386, 392, 416, 429], "q = (1/2, 0, 0)": [78, 79, 100, 100, 108, 111, 124, 151, 161, 182, 195, 198, 209, 214, 250, 255, 278, 281, 283, 310, 320, 353, 354, 390, 399, 420, 440]}, "dispersion_cm-1": {"(ζ, 0, 0)": {"ζ = 0": [0, 0, 0, 80, 102, 121, 128, 152, 166, 171, 191, 198, 205, 233, 251, 273, 276, 290, 295, 316, 320, 347, 358, 385, 390, 413, 449], "ζ = 1/4*": [45, 54, 80, 84, 97, 125, 136, 148, 152, 180, 188, 206, 211, 235, 251, 259, 269, 285, 287, 308, 320, 354, 368, 374, 396, 420, 444], "ζ = 1/2": [78, 79, 100, 100, 108, 111, 124, 151, 161, 182, 195, 198, 209, 214, 250, 255, 278, 281, 283, 310, 320, 353, 354, 390, 399, 420, 440]}, "(0, ζ, 0)": {"ζ = 0": [0, 0, 0, 80, 102, 120, 134, 152, 169, 171, 195, 205, 213, 251, 255, 273, 278, 290, 295, 315, 336, 341, 358, 384, 385, 413, 436], "ζ = 1/4*": [36, 39, 65, 79, 94, 124, 134, 145, 171, 189, 202, 214, 216, 242, 251, 267, 284, 284, 295, 316, 335, 343, 357, 371, 387, 419, 434], "ζ = 1/2": [64, 64, 71, 78, 94, 110, 131, 157, 187, 202, 204, 219, 222, 233, 238, 273, 274, 286, 296, 315, 333, 345, 354, 372, 379, 428, 428]}, "(0, 0, ζ)": {"ζ = 0": [0, 0, 0, 80, 102, 120, 131, 152, 164, 171, 192, 195, 205, 236, 251, 273, 282, 290, 295, 301, 326, 358, 363, 385, 405, 413, 436], "ζ = 1/4*": [31, 40, 64, 77, 98, 109, 125, 147, 158, 179, 182, 190, 205, 237, 240, 268, 277, 294, 297, 309, 315, 362, 370, 391, 408, 413, 432], "ζ = 1/2": [58, 61, 74, 77, 96, 109, 120, 136, 163, 167, 183, 185, 192, 231, 242, 265, 280, 293, 300, 301, 317, 361, 377, 400, 410, 419, 422]}}, "density_of_states": {"bin_width_cm-1": 25, "percent_of_modes": [0, 1, 6, 8, 5, 6, 7, 7, 8, 7, 8, 7, 7, 3, 7, 5, 5, 3, 0]}, "mean_frequency_cm-1": 235, "mean_frequency_by_element_cm-1": {"Ag": 142, "Ca": 217, "F": 268}, "debye_temperature_of_the_mean_frequency_K": 450, "widest_gap_cm-1": 0, "zero_point_energy_meV_per_atom": 43.6, "vibrational_free_energy_meV_per_atom": {"50 K": 43, "100 K": 41, "200 K": 27, "298 K": 4, "600 K": -109, "1000 K": -316}, "vibrational_entropy_J_per_K_mol_atoms": {"50 K": 2.3, "100 K": 7.7, "200 K": 18.6, "298 K": 26.9, "600 K": 43.2, "1000 K": 55.7}, "isochoric_heat_capacity_J_per_K_mol_atoms": {"50 K": 4.7, "100 K": 11.6, "200 K": 19.3, "298 K": 22.1, "600 K": 24.2, "1000 K": 24.7}, "isochoric_specific_heat_at_298_K_J_per_g_K": 0.537, "mean_on_site_force_constant_N_per_m": {"Ag": 197, "Ca": 126, "F": 92}, "rms_displacement_along_one_axis_at_298_K_Å": {"Ag": 0.097, "Ca": 0.094, "F": 0.112}, "rms_displacement_along_one_axis_at_0_K_Å": {"Ag": 0.04, "Ca": 0.049, "F": 0.064}, "rms_displacement_by_axis_at_298_K_Å": {"Ag": {"a": 0.097, "b": 0.104, "c": 0.087}, "Ca": {"a": 0.093, "b": 0.095, "c": 0.09}, "F": {"a": 0.112, "b": 0.115, "c": 0.107}}}, "structure": {"cell": {"a": 3.898, "b": 5.44, "c": 6.246, "alpha": 104.49, "beta": 105.08, "gamma": 97.99}, "sites": [["Ag", "2i", 0.3498, 0.3371, 0.6663], ["Ca", "1a", 0, 0, 0], ["F", "2i", 0.1331, 0.8842, 0.3388], ["F", "2i", 0.1836, 0.3846, 0.3232], ["F", "2i", 0.4692, 0.7573, 0.016]], "relaxed_in": "r²SCAN+rVV10", "starting_structure": "a calculated one from the Alexandria database"}, "ground_state": {"method": "r²SCAN+rVV10", "program": "dft", "energy_above_hull_meV_per_atom": 58, "magnetic_order": "antiferromagnetic", "kind_of_order_is_decided_in_this_method": false}, "notes_on_the_results": {"notes": ["The zone's boundary is listed only where a wave doubles the cell. The softest mode there has 58% of its kinetic energy on Ag, 26% on F and 16% on Ca.", "The spectrum has no gap wider than 6 cm⁻¹.", "The forces are those of its calculated antiferromagnetic order at 0 K.", "The remaining notes are on the crystal's structure and ground state.", "The crystal's relaxation began in space group C2/m with 9 atoms in the primitive cell, and didn't keep that symmetry.", "The magnetic order is undecided, since a start with parallel spins from this structure ends lower.", "Against the structure on which the magnetic orders were first compared, the lowest one's relaxation strains the crystal by up to 14.2% and shifts atoms by up to 0.66 Å.", "Relaxed from the crystal's structure, a start with parallel spins ends as low or lower, so the magnetic order is in doubt."]}, "run_times": {"this_property": ["r²SCAN+rVV10 single point, 136 runs (spin-polarised): from 22 s (18 atoms, 240 k-points) to 2.5 min (36 atoms, 120 k-points) on 16 vCPUs (AMD EPYC), summing to 2.5 h.", "PBEsol+U single point, 4 runs (18 atoms, spin-polarised): from 11 s to 17 s (both of those: 48 k-points) on 4 vCPUs (AMD EPYC), summing to 53 s.", "PBEsol+U single point (18 atoms, 200 k-points, spin-polarised): 17 s on 16 vCPUs (AMD EPYC).", "PBEsol+U search for the lowest filling of the orbitals, 2 runs (18 atoms, 12 k-points, spin-polarised, light settings): 9 to 15 s each on 4 vCPUs (AMD EPYC).", "PBEsol+U relaxation (18 atoms, 48 k-points, spin-polarised, 7 steps): 14 s on 16 vCPUs (AMD EPYC).", "PBEsol+U single point with band energies, 3 runs (18 atoms, 200 k-points, spin-polarised): from 18 s (bands at 38 k-points) to 32 s (bands at 155 k-points) on 16 vCPUs (AMD EPYC), summing to 76 s.", "PBEsol+U DFPT permittivity and Born charges with their ground state (18 atoms, 112 k-points, further k-points of its own for the field's response, spin-polarised): 70 s on 16 vCPUs (AMD EPYC).", "phonopy, phonon spectrum and thermal properties from given force constants (9 atoms): 4 s on 4 vCPUs (AMD EPYC).", "phonopy, phonon density of states from given force constants (9 atoms): 3 s on 4 vCPUs (AMD EPYC).", "phonopy, phonon dispersion from given force constants (9 atoms): 1 s on 4 vCPUs (AMD EPYC).", "Together these used 41 vCPU-hours."]}}